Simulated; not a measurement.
{"formula": "SrCaAuSb", "space_group": "F-43m", "property": "electronic permittivity and Born charges", "method": {"name": "HSE06 perturbation theory, with the ions held, on the structure from r²SCAN+rVV10", "program": "dft", "known_error": "In our tests of HSE06 on 19 crystals without moments, the electronic permittivity was typically 2% from the measured one, and at worst 35% too low."}, "notes": ["The indices and the reflectance, at normal incidence, hold well below the gap and above the vibrations, and the polarisability is by Clausius and Mossotti's relation.", "The structure's stability wasn't tested in HSE06.", "The values leave out spin–orbit coupling.", "The remaining notes are on the crystal's structure and ground state.", "Without spin–orbit coupling, a narrow gap in r²SCAN+rVV10 of a compound of Sb, Te, Hg or Tl can be too wide as well as too narrow.", "With spin–orbit coupling a gap in r²SCAN+rVV10 is usually too narrow, so it needn't be nearer the real one than the gap without."], "caution": "Some of these results are doubtful; see the notes after them.", "values": {"electronic_permittivity": 23.5, "refractive_index": 4.85, "principal_refractive_indices": [4.847, 4.847, 4.847], "birefringence": 0.0, "reflectance_below_the_gap": 0.433, "electronic_polarisability_Å3_per_formula_unit": 23.5, "electronic_permittivity_tensor": [[23.5, 0, 0], [0, 23.5, 0], [0, 0, 23.5]], "born_charges_e": [{"site": "Sr", "mean": 2.8}, {"site": "Ca", "mean": 2.82}, {"site": "Au", "mean": -0.72}, {"site": "Sb", "mean": -4.89}]}, "structure": {"cell": {"a": 7.646}, "sites": [["Sr", "4a", 0, 0, 0], ["Ca", "4b", 0.5, 0.5, 0.5], ["Au", "4c", 0.25, 0.25, 0.25], ["Sb", "4d", 0.75, 0.75, 0.75]], "relaxed_in": "r²SCAN+rVV10", "starting_structure": "a calculated one from the Alexandria database"}, "ground_state": {"method": "r²SCAN+rVV10", "program": "dft", "energy_above_hull_meV_per_atom": 47, "magnetic_order": "none"}, "notes_on_the_results": {"notes": ["Where the gap without exact exchange is narrow or closed, as it is here, HSE06's electronic permittivity can be far off."]}, "run_times": {"this_property": ["HSE06 single point (4 atoms, 4×4×4 k-mesh): 13 s on 16 vCPUs (AMD EPYC).", "HSE06 DFPT permittivity and Born charges with their ground state (4 atoms, 4×4×4 k-mesh, 12×12×12 k-mesh for the field's response in a reduced basis, 14×14×14 k-mesh for the sum of the electric susceptibility, 3×3×3 k-mesh for the exact exchange in that response): 3.6 min on 16 vCPUs (AMD EPYC).", "Together these used 62 vCPU-minutes."]}}